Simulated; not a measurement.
{"film": "amorphous InGaZnO₄", "defect": "one added H", "method": "Plane-wave PAW DFT in VASP 6.6.1, with the potentials In_d, Ga_d_GW, Zn, O and H, at 450 eV, in a periodic amorphous cell of about 72 metal atoms, made self-consistent at the one k-point (¼, ¼, ¼). Each run begins with a rough one in PBEsol, which in a charged cell gives a BRMIX warning, as it starts from neutral atoms. Every run is a single point at a structure that r²SCAN relaxed in our DFT code, in a cell that a learned potential had quenched. A defect's structure is a minimum from a search about one site. It needn't be the lowest there, nor its charge the stable one. The cell has one defect for about 100 O, and a uniform background cancels any charge. Its O are matched to the perfect film's by the least movement, which also names any vacant site, and a distance from the defect is from the nearest of that site and its H. r²SCAN and LAK are meta-GGAs, and HSE06 is a screened hybrid. A quadrupole coupling, as NMR sees it, is C_Q = eQV_zz/h, where V_zz is the largest principal value in size of the electric field gradient at the nucleus, with the atoms at rest and no spin. η is that tensor's asymmetry, from 0 to 1, and near 1 the sign of C_Q means little. Q is 2.85783 for ²H, −25.58 for ¹⁷O, 772 for ¹¹⁵In, 107 for ⁷¹Ga and 122 for ⁶⁷Zn, in mb (Pyykkö, Mol. Phys. 116, 1328, 2018), the last good to 8%. The cores are frozen, so their polarisation is left out. The atoms described are any H, any hydroxyl's O, the nearest metal to any H on metal and, where electrons are trapped, the nearby metal or pair of metals whose spheres gain most s electrons in r²SCAN. Beside an H, those must also match the metals that hold the electrons in our DFT code. If that leaves no O or no metal, the most changed one is added, which is that within 4 Å whose 1s level the defect moves most, up or down. In, Ga and Zn count as bonded to O within 2.65, 2.35 and 2.5 Å, and to H within 2.45, 2.2 and 2.25, and H to O within 1.3.", "film's_making": "The film is modelled by 8 cubic, periodic and stoichiometric cells of 168 atoms, with no surface and no hydrogen of their own. A learned potential cooled each from a melt, at 10 K/ps from 1,900 to 700 K, at no pressure. r²SCAN relaxed the cells to zero pressure, though a cube keeps a shear stress of about 1 GPa, and aged them: it put a vacancy (neutral, and +2) or a proton at each O, or a hydride beside each metal atom, relaxed, undid that and relaxed again, and kept any form that was over 0.04 eV lower with no O–O or metal–metal bond. A wider search can still find lower ones. A sputtered or ALD film isn't made so, and its structure may differ.", "known_errors": "Against PySCF's r²SCAN with all electrons in 11 small molecules, the gradients at In, Ga and Zn were on average 10 to 12% too small with the usual potentials, and 2 to 4% with semicore ones, which free the next s and p shells. With either they were about 4% too small at O, and 3% too large at H. In four cells of amorphous InGaZnO₄, semicore potentials raised In's by 10%, Ga's by 9% and Zn's by 4%. No value here is corrected for that. In five defects' cells with the usual potentials, a cutoff of 600 eV or four k-points moved an element's in r²SCAN by under 1% on average. No larger cell was tried, and no second code has repeated a film.", "lab_check": "Against seven measured couplings of Zn, Ga and O in crystalline oxides and hydroxides, r²SCAN's median miss was 20%, which misses our bar of 15%, LAK's 20% and HSE06's 18%. r²SCAN's were 20 to 26% too small at three Ga, 43% at the one Zn, and up to 17% too large at three O. With semicore potentials, which we tried afterwards, its median miss was 18%. We found none at In or H, or in a film.", "series": "Quadrupole couplings: added H atoms in amorphous InGaZnO₄", "cell": {"name": "cell 1, site 81", "atoms_with_no_defect": "In24 Ga24 Zn24 O96", "side_Å": 12.93, "film's_density_g/cm³": 5.84}, "charge": "−1", "hydrogen_is": "a hydroxyl", "atoms_within_4_Å_of_the_defect_or_described_below,_by_their_numbers_in_this_cell,_xyz_in_Å": "H 168: 0.00 0.00 0.00; O 80: -0.63 0.54 0.53; O 117: 1.54 -0.60 -1.25; Ga 26: -0.94 2.24 -0.31; Ga 30: -1.69 -0.58 1.89; O 101: 1.27 -1.32 1.94; O 82: 0.28 2.05 -1.88; Zn 61: 2.41 -1.53 0.23; In 18: -0.37 0.19 -2.84; Zn 67: 2.12 1.23 -1.67; Ga 43: 1.25 0.63 2.62; O 81: 2.50 1.16 1.29; O 105: -2.67 -1.41 0.50; O 119: -2.24 -0.52 -2.12; O 74: -0.52 0.25 3.13; O 148: 0.31 3.41 0.46; O 88: -0.25 -2.96 -1.79; In 14: -2.20 -2.43 -1.24; O 99: -2.32 2.24 -1.54; Ga 44: 2.10 2.86 0.63; O 129: -1.44 -2.25 2.71; O 150: -2.16 2.98 1.18; Ga 37: -3.45 0.77 -1.61; Ga 40: 0.31 -2.59 2.92", "about_this_form": ["In r²SCAN this form's highest filled level lies over the conduction edge or within 0.3 eV of it, so in a larger cell the band may take its electrons.", "Its H is bonded as at charge +1, and metals nearby trap the two further electrons. Except in Ga-rich films with no In, such forms nearly always lie over their site's form at +1 in HSE06, even with the Fermi level at the conduction edge.", "The film doesn't go back once this defect is undone, so its changes include a lasting rearrangement."], "nuclei": [{"nucleus": "²H of atom 168", "is": "a hydroxyl's H", "neighbours_(and_how_many_O_each_metal_has)": "nearest O at 0.979 and 2.07 Å; its O has Ga at 1.92 Å (5 O), Ga at 2.06 Å (5 O)", "C_Q_MHz": {"r²SCAN": 0.253, "LAK": 0.252, "HSE06": 0.254}, "η": {"r²SCAN": 0.09, "LAK": 0.09, "HSE06": 0.09}}, {"nucleus": "¹⁷O of atom 80", "is": "a hydroxyl's O", "neighbours_(and_how_many_O_each_metal_has)": "Ga at 1.92 Å (5 O), Ga at 2.06 Å (5 O); H at 0.979 Å", "from_the_defect_Å": 0.98, "in_the_perfect_film": "Ga at 1.85 Å (4 O), Ga at 1.96 Å (5 O), In at 2.16 Å (5 O)", "moved_from_there_Å": 0.17, "in_the_perfect_film_in_r²SCAN": {"C_Q_MHz": 5.17, "η": 0.14}, "C_Q_MHz": {"r²SCAN": 7.16, "LAK": 7.04, "HSE06": 7.26}, "η": {"r²SCAN": 0.72, "LAK": 0.81, "HSE06": 0.69}}, {"nucleus": "¹¹⁵In of atom 18", "is": "a metal with a share of the trapped electrons", "neighbours": "O at 2.13, 2.19, 2.38 and 2.61 Å; nearest metal Zn at 2.94 Å", "from_the_defect_Å": 2.87, "in_the_perfect_film": "O at 2.08, 2.09, 2.10, 2.16 and 2.31 Å; nearest metal Zn at 2.97 Å", "moved_from_there_Å": 1.42, "s_electrons_gained_in_r²SCAN": 0.22, "in_the_perfect_film_in_r²SCAN": {"C_Q_MHz": -261, "η": 0.56}, "C_Q_MHz": {"r²SCAN": 205, "LAK": 211, "HSE06": 220}, "η": {"r²SCAN": 0.62, "LAK": 0.5, "HSE06": 0.51}}], "other_atoms_within_4_Å": {"columns": "the atom (and its neighbours), its distance from the defect in Å, C_Q in MHz in the perfect film in r²SCAN, the same here in r²SCAN, LAK and HSE06, and η here in r²SCAN", "rows": ["O 117 (In2Zn2) 2.07 1.78 2.21 2.04 2.28 0.52", "Ga 26 (5 O, was 4 O) 2.45 -7.4 -20.3 -20.6 -20.9 0.36", "Ga 30 (5 O) 2.60 19.7 -19.6 -19.9 -20.3 0.74", "O 101 (Ga2Zn2) 2.67 -3.17 -3.24 -3.13 -3.34 0.53", "O 82 (InGaZn2, was InGaZn) 2.80 4.30 2.59 2.52 2.61 0.51", "Zn 61 (5 O) 2.86 -17.1 -17.2 -17.7 -18.5 0.40", "Zn 67 (4 O) 2.97 -27.5 27.4 27.8 27.6 0.80", "Ga 43 (5 O) 2.97 -21.0 17.2 17.3 17.5 0.98", "O 81 (InGa2) 3.04 4.93 5.06 4.78 5.30 0.15", "O 105 (In2GaZn) 3.06 4.84 5.04 4.83 5.18 0.41", "O 119 (In2Ga) 3.13 3.71 4.86 4.49 4.96 0.66", "O 74 (Ga3) 3.18 5.37 5.56 5.24 5.75 0.15", "O 148 (InGa2Zn, was Ga2Zn) 3.46 5.11 3.75 3.60 3.85 0.44", "O 88 (In2Ga, was In3Ga) 3.47 2.28 4.36 4.11 4.56 0.26", "In 14 (5 O) 3.50 -188 76 75 79 0.59", "O 99 (Ga2Zn) 3.57 4.97 5.62 5.36 5.78 0.55", "Ga 44 (4 O, was 5 O) 3.60 -8.8 -12.6 -12.6 -12.9 0.83", "O 129 (Ga2Zn) 3.81 3.73 3.84 3.55 4.00 0.26", "O 150 (InGa2) 3.87 5.50 5.29 4.93 5.52 0.25", "Ga 37 (4 O) 3.88 -10.3 -16.1 -16.1 -16.9 0.35", "Ga 40 (4 O) 3.92 12.8 13.5 13.5 13.9 0.56"]}, "run_times": ["r²SCAN ground state, with core levels and field gradients, in VASP, 2 runs (168 to 169 atoms): 577 to 1,158 s each on 16 vCPUs (AMD EPYC, Intel Xeon).", "LAK ground state, with core levels and field gradients, in VASP (169 atoms): 1,125 s on 16 vCPUs (AMD EPYC).", "HSE06 ground state, with core levels and field gradients, in VASP (169 atoms): 3,232 s on 16 vCPUs (Intel Xeon)."]}